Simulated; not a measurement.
{"formula": "Cs4CdP2", "space_group": "R-3m", "property": "Bader charges", "method": {"name": "r²SCAN+rVV10, with Bader's analysis of the density", "program": "our DFT code", "known_error": "In our tests on over 100 crystals, our DFT code's and VASP's mean charges of an element differed by 0.01 e in the median, and by about 0.3 e at most, in perchlorates, where our DFT code's match a calculation with all the electrons."}, "notes": ["A Bader charge is not an oxidation state: in a salt it's usually smaller, and in an alloy it also counts how the atoms share the space.", "Our own script averages the atoms' charges, and gives any maximum of the density on a bond between two like atoms of a non-metal or metalloid to those atoms."], "caution": "The crystal's structure or ground state is in some doubt; see the notes after the results.", "structure": {"cell": {"a": 6.172, "c": 28.113}, "sites": [["Cs", "6c", 0, 0, 0.2088], ["Cs", "6c", 0, 0, 0.384], ["Cd", "3a", 0, 0, 0], ["P", "6c", 0, 0, 0.085]], "relaxed_in": "r²SCAN+rVV10", "starting_structure": "a calculated one, made by putting other elements into a structure from the Materials Project or the Crystallography Open Database and relaxing it with the learned potential PET-OMat"}, "values": {"mean_charges_e": {"Cs": 0.7, "Cd": 0.04, "P": -1.42}, "mean_basin_volumes_Å3": {"Cs": 43.1, "Cd": 33.5, "P": 46.1}}, "ground_state": {"method": "r²SCAN+rVV10", "program": "our DFT code", "energy_above_hull_meV_per_atom": 0, "magnetic_order": "none"}, "notes_on_the_results": {"notes": ["The basins leave out 4% of the cell, where the density is under 0.001 electrons per bohr³.", "The remaining notes are on the crystal's structure and ground state.", "At its size, the gap in r²SCAN+rVV10 is typically 20 to 40% too narrow, by our tests, and can be under half the real one."]}, "run_times": {"this_property": ["Our DFT code, r²SCAN+rVV10 single point with Bader charges (7 atoms, 196 k-points): 38 s on 4 vCPUs (Intel Xeon)."]}}